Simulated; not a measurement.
{"formula": "CrSnSe3", "space_group": "R-3", "property": "Bader charges", "method": {"name": "r²SCAN, with Bader's analysis of the density", "program": "our DFT code", "known_error": "In our tests on over 100 crystals, our DFT code's and VASP's mean charges of an element differed by 0.01 e in the median, and by about 0.3 e at most, in perchlorates, where our DFT code's match a calculation with all the electrons."}, "notes": ["A Bader charge is not an oxidation state: in a salt it's usually smaller, and in an alloy it also counts how the atoms share the space.", "Our own script averages the atoms' charges, and gives any maximum of the density on a bond between two like atoms of a non-metal or metalloid to those atoms.", "Electrons between the atoms, as in an electride, count as an atom's unless the density has a maximum there.", "The values leave out spin–orbit coupling.", "The remaining notes are on the crystal's structure and ground state.", "Without a U, r²SCAN can turn an insulating sulfide or selenide with moments into a metal, as r²SCAN did GaV₄S₈ in our tests, though most such metals had no gap in HSE06 either.", "r²SCAN can give a metal moments that are too large, or that the real one lacks, and can choose the wrong order."], "structure": {"cell": {"a": 6.661, "c": 18.547}, "sites": [["Cr", "6c", 0, 0, 0.1591], ["Sn", "6c", 0, 0, 0.3623], ["Se", "18f", 0.0177, 0.386, 0.4232]], "relaxed_in": "r²SCAN", "starting_structure": "a calculated one from the Alexandria database"}, "values": {"mean_charges_e": {"Cr": 1.24, "Sn": 1.11, "Se": -0.78}, "mean_basin_volumes_Å3": {"Cr": 10.9, "Sn": 21.2, "Se": 28.9}}, "ground_state": {"method": "r²SCAN", "program": "our DFT code", "energy_above_hull_meV_per_atom": 87, "magnetic_order": "ferromagnetic"}, "run_times": {"this_property": ["Our DFT code, r²SCAN single point with Bader charges (10 atoms, 8×8×8 k-mesh, spin-polarised): 63 s on 16 vCPUs (Intel Xeon)."]}}